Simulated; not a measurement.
{"formula": "InGa9Sn2", "space_group": "P4/mmm", "property": "Mössbauer parameters", "of": {"nucleus": "119Sn"}, "method": {"name": "r²SCAN", "program": "dft", "known_error": "In our tests its isomer shifts missed 27 measured ones by 0.12 mm/s on average, and its splittings were typically a quarter off, and too large for tin(II)."}, "notes": ["The parameters are for atoms at rest. Velocities are for the γ ray of 23.87 keV. The splitting has the sign of eQVzz, for the excited level's tabulated quadrupole moment Q of −132 mb (Stone, IAEA, INDC(NDS)-0833, 2021).", "The isomer shift is against CaSnO₃ or SnO₂, from the density at the nucleus by a straight line that is fitted to the measured shifts of 27 sites. How well it ranks similar crystals hasn't been tested.", "Spin–orbit coupling is left out, which can move the gradients at and beside In and Sn. In our tests it moved some heavy elements' by next to nothing, and Bi's in Bi₂Se₃ by over half.", "The remaining notes are on the crystal's structure and ground state.", "r²SCAN puts grey tin, the reference for Sn, about 0.1 eV per atom too far below white tin, the metal (against the real difference in Mehl et al., arXiv:2010.07168). So a metal's formation energy can be about 0.1 eV too high for each Sn atom, as our fit to measured intermetallics also finds, with a wide scatter. That changes its energy above the hull only where elemental Sn is a competing phase."], "caution": "The crystal's structure or ground state is in some doubt; see the notes after the results.", "structure": {"cell": {"a": 3.954, "c": 15.77}, "sites": [["In", "1a", 0, 0, 0], ["Ga", "1c", 0.5, 0.5, 0], ["Ga", "2e", 0, 0.5, 0.5], ["Ga", "2h", 0.5, 0.5, 0.2849], ["Ga", "4i", 0, 0.5, 0.155], ["Sn", "2g", 0, 0, 0.3541]], "relaxed_in": "r²SCAN", "starting_structure": "a calculated one from the Alexandria database"}, "values": {"sites": {"Sn": {"isomer_shift_mm_per_s": 2.64, "quadrupole_splitting_mm_per_s": -0.11, "Vzz_1e21_V_per_m2": 1.31, "asymmetry": 0, "Vzz_axis": "along c"}}}, "ground_state": {"method": "r²SCAN", "program": "dft", "energy_above_hull_meV_per_atom": 158, "magnetic_order": "none"}, "notes_on_the_results": {"notes": ["At Sn, a coarser mesh of k-points changes the quadrupole splitting by 0.01 mm/s.", "By Löwdin's projections, Sn's valence shell holds 1.46 s and 2.22 p electrons, of which the p orbital along the axis of Vzz holds 0.71 electrons, and the two across it 0.75 each on average. These counts move charge from anions to cations, so they compare only between sites with like neighbours, and to about 0.03 electron. In our tests an imbalance of under 0.2 electron followed the gradient poorly. In a few test crystals an s electron was worth about +3.6 mm/s of shift, and a p electron −0.4.", "The remaining notes are on the crystal's structure and ground state.", "The crystal's relaxation moved far from the starting structure."]}, "run_times": {"this_property": ["r²SCAN single point with electric field gradients (12 atoms, 768 k-points): 16 s on 16 vCPUs (Intel Xeon).", "r²SCAN single point with electric field gradients (12 atoms, 392 k-points): 30 s on 4 vCPUs (Intel Xeon).", "r²SCAN single point (12 atoms, 392 k-points): 43 s on 4 vCPUs (Intel Xeon).", "Together these used 9.1 vCPU-minutes."]}}